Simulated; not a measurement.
{"formula": "Fe3B7O13I", "space_group": "R3c", "property": "relaxed structure and formation energy", "method": {"name": "r²SCAN+U (U = 2.5 eV on Fe)", "program": "dft", "known_error": "On oxides and halides with a U in our tests, it missed measured formation enthalpies by 0.03 eV per atom and volumes by 1% on average. Its competing phases and elements may have used any of our builds. Put on one zero, their energies agreed within 0.13 meV per atom in nine of ten, but about one magnetic run in fifty ended in another state."}, "notes": ["A learned potential took the relaxation's first steps, and DFT finished it. No distortion of lower symmetry was looked for, except any that an order of spins or orbitals brings, so the crystal may be unstable against one.", "The values with spin–orbit coupling rest on a further run, with no atom moved and the spins started along c. All the others leave it out.", "The hull is built from a list of measured and predicted phases of these elements, in the same method. Most of those were relaxed by a learned potential and then loosely by DFT, which in a few left the potential's cell as it was.", "The energies of the metals with a U, and of O₂, F₂ and Cl₂, each have a shift that is fitted to measured formation enthalpies.", "A label such as B1 counts that element's sites, in the structure's order.", "In our tests on oxides, the gap in r²SCAN with a U missed measured ones by 0.5 eV on average, and was about as often too wide as too narrow.", "r²SCAN+U can choose the wrong magnetic order, or give one to a crystal that really has none."], "caution": "Some of these results are doubtful; see the notes after them.", "values": {"formation_energy_eV_per_atom": -2.337, "energy_above_hull_meV_per_atom": 0, "band_gap_eV": 3.4, "gap_is_direct": false, "least_direct_gap_eV": 3.41, "density_g_per_cm3": 4.16, "volume_Å3_per_atom": 9.61, "magnetic_order": "antiferromagnetic", "kind_of_order_is_decided_in_this_method": true, "net_moment_μB_per_formula_unit": 0.0, "formation_energy_with_spin_orbit_eV_per_atom": -2.336, "band_gap_with_spin_orbit_eV": 3.39, "dimensions_of_bonding": 3, "is_polar": true, "nearest_neighbours_Å": {"B–O": 1.38, "Fe–O": 2.02, "Fe–I": 2.85}, "neighbours": {"Fe": "4 O at 2.02 to 2.16 Å and 2 I at 2.85 and 3.28 Å [FeO₄I₂ octahedron, uneven bonds, angles 77 to 103°; 4 more O at 3.09 to 3.25 Å]", "B1": "3 O at 1.38 Å", "B2 and B3": "4 O at 1.44 to 1.56 Å", "O1": "3 B at 1.56 Å", "O2, O3, O4 and O5": "2 B at 1.38 to 1.51 Å (117 to 123° apart) and 1 Fe at 2.02 to 2.16 Å", "I": "6 Fe (3 at 2.85 and 3 at 3.28 Å)"}, "shortest_distances_of_other_pairs_Å": {"Fe–B": 3.0}, "lowest_mixture_of_other_formulas": [{"formula": "Fe4B6O13", "space_group": "I-42m", "share_of_atoms": 0.599, "formation_energy_eV_per_atom": -2.291, "structure_is_by_analogy": true}, {"formula": "B2O3", "space_group": "P3_121", "share_of_atoms": 0.339, "formation_energy_eV_per_atom": -2.632, "structure_is_from": "the Materials Project"}, {"formula": "FeI2", "space_group": "C2/m", "share_of_atoms": 0.062, "formation_energy_eV_per_atom": -0.432, "structure_is_from": "the Materials Project"}], "energy_above_that_mixture_meV_per_atom": -47}, "measured": ["Measured on Fe3B7IO13 (F-43c): volume 9.52 Å³/atom (diffraction)."], "structure": {"cell": {"a": 8.674, "c": 21.238}, "sites": [["Fe", "18b", 0.0216, 0.5107, 0], ["B", "6a", 0, 0, 0.1021], ["B", "18b", 0.0038, 0.5007, 0.2515], ["B", "18b", 0.0995, 0.2022, 0.4738], ["O", "6a", 0, 0, 0.4901], ["O", "18b", 0.0018, 0.1593, 0.6061], ["O", "18b", 0.0224, 0.2217, 0.9152], ["O", "18b", 0.0294, 0.4442, 0.6904], ["O", "18b", 0.0767, 0.379, 0.1316], ["I", "6a", 0, 0, 0.2568]], "relaxed_in": "r²SCAN+U (U = 2.5 eV on Fe)", "before_relaxation": {"source": "a calculated one from the Materials Project", "space_group": "R3c", "cell": {"a": 8.665, "c": 21.15}, "sites": [["Fe", "18b", 0.0237, 0.5119, 0], ["B", "6a", 0, 0, 0.1035], ["B", "18b", 0.0042, 0.5011, 0.2521], ["B", "18b", 0.0999, 0.2024, 0.4743], ["O", "6a", 0, 0, 0.4904], ["O", "18b", 0.0013, 0.1594, 0.6071], ["O", "18b", 0.0225, 0.2218, 0.9152], ["O", "18b", 0.0301, 0.4432, 0.6909], ["O", "18b", 0.0764, 0.3789, 0.1324], ["I", "6a", 0, 0, 0.2583]]}}, "notes_on_the_results": {"notes": ["Through its 4 O and 2 I, Fe shares corners with 10 Fe (Fe–I–Fe 89 to 179°) and 8 B. Through its 3 O, B1 shares corners with 3 Fe and 3 B (B–O–B 120°). Through its 4 O, B2 shares corners with 4 Fe and 4 B (B–O–B 117 to 123°). Through its 4 O, B3 shares corners with 3 Fe and 5 B (B–O–B 115 to 123°).", "The formation energy is relative to Fe's fitted energy, α-rhombohedral B, O₂'s fitted energy and solid I₂.", "No other structure of this formula was found to lie lower.", "The relaxed crystal is itself among the listed phases, one from the Materials Project, and the Materials Project or the COD lists a sample in its space group.", "Occupations of the d shells' natural orbitals, out of 1 for each spin, with U = 2.5 eV on Fe: Fe, majority 1.00 × 3, 0.99 × 2 and minority 0.99, 0.12, 0.07, 0.04, 0.02.", "The electrons with a U may settle in several states, and this is the lowest that a search found in this cell.", "The band gap is indirect, from the zone-boundary point k = (0.5, 0, 0.5) to Γ. The least direct gap lies at Γ. Here k is in the reciprocal axes of the conventional cell."]}, "run_times": {"relaxation_and_ground_state": ["The learned potential PET-OMat, first guess at the structure, which DFT may not use (48 atoms): 14 s on 4 vCPUs (AMD EPYC).", "r²SCAN+U single point, 21 runs (spin-polarised): from 11 s (48 atoms, 3×3×3 k-mesh, light settings) to 3.0 min (48 atoms, 108 k-points) on 16 vCPUs (AMD EPYC), summing to 13 min.", "r²SCAN+U single point (48 atoms, 3×3×3 k-mesh, light settings): 16 s on 4 vCPUs (AMD EPYC).", "r²SCAN+U search for the lowest filling of the orbitals (48 atoms, 9 k-points, spin-polarised, light settings): 11 min on 4 vCPUs (AMD EPYC).", "r²SCAN+U search for the lowest filling of the orbitals (48 atoms, 9 k-points, spin-polarised, light settings): 33 s on 16 vCPUs (AMD EPYC).", "r²SCAN+U relaxation (48 atoms, 3×3×3 k-mesh, spin-polarised, 7 steps): 43 s on 16 vCPUs (AMD EPYC).", "r²SCAN+U single point with band energies, 3 runs (48 atoms, spin-polarised): from 30 s (16 k-points, bands at 16 k-points) to 5.1 min (108 k-points, bands at 119 k-points) on 16 vCPUs (AMD EPYC), summing to 9.2 min.", "r²SCAN+U+SOC single point with band energies (48 atoms, 16 k-points, bands at 16 k-points): 1.9 min on 16 vCPUs (AMD EPYC).", "Together these used 7.4 vCPU-hours."]}}